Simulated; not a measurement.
{"formula": "C12H16FNO4", "space_group": "P-1", "property": "band gap", "method": {"name": "HSE06, without phonons or spin–orbit coupling, but for the values that name the coupling", "program": "dft", "known_error": "In our tests on crystals of molecules or rare-gas atoms, HSE06's gap was 2 to 4.6 eV narrower than our G₀W₀'s and 3.8 narrower than one measured band gap, though 0.3 above one edge of absorption."}, "notes": ["Coordinates of k are in the reciprocal axes of the conventional cell."], "structure": {"cell": {"a": 5.599, "b": 10.015, "c": 10.307, "alpha": 89.82, "beta": 84.3, "gamma": 82.34}, "sites": [["C", "2i", 0.0024, 0.2743, 0.2304], ["C", "2i", 0.0178, 0.6656, 0.3575], ["C", "2i", 0.037, 0.7, 0.226], ["C", "2i", 0.0727, 0.0285, 0.2249], ["C", "2i", 0.1764, 0.2718, 0.1075], ["C", "2i", 0.1996, 0.5749, 0.4052], ["C", "2i", 0.2418, 0.6476, 0.1445], ["C", "2i", 0.2407, 0.036, 0.1021], ["C", "2i", 0.3574, 0.1918, 0.5963], ["C", "2i", 0.3999, 0.5198, 0.3239], ["C", "2i", 0.4193, 0.5592, 0.1949], ["C", "2i", 0.4447, 0.8435, 0.5154], ["H", "2i", 0.0164, 0.3618, 0.2905], ["H", "2i", 0.054, 0.8582, 0.6106], ["H", "2i", 0.1126, 0.976, 0.7982], ["H", "2i", 0.1016, 0.2318, 0.815], ["H", "2i", 0.1265, 0.3588, 0.0473], ["H", "2i", 0.1327, 0.9423, 0.2839], ["H", "2i", 0.1842, 0.7243, 0.792], ["H", "2i", 0.1802, 0.5465, 0.5066], ["H", "2i", 0.2397, 0.1567, 0.3383], ["H", "2i", 0.2325, 0.9499, 0.0389], ["H", "2i", 0.2619, 0.6752, 0.0428], ["H", "2i", 0.2869, 0.0986, 0.6274], ["H", "2i", 0.3613, 0.2749, 0.1336], ["H", "2i", 0.4278, 0.0345, 0.1266], ["H", "2i", 0.438, 0.2333, 0.677], ["H", "2i", 0.4635, 0.5542, 0.6406], ["O", "2i", 0.1691, 0.2865, 0.5535], ["O", "2i", 0.1717, 0.1544, 0.0302], ["O", "2i", 0.2441, 0.896, 0.4821], ["O", "2i", 0.4903, 0.8208, 0.6313], ["N", "2i", 0.0676, 0.1508, 0.306], ["F", "2i", 0.3803, 0.4913, 0.8837]], "relaxed_in": "r²SCAN+rVV10", "starting_structure": "a measured one from the Crystallography Open Database"}, "values": {"band_gap_eV": 4.71, "gap_type": "direct", "valence_top_at": "zone-boundary point k = (0.5, 0.5, 0.5)", "conduction_bottom_at": "zone-boundary point k = (0.5, 0.5, 0.5)", "least_direct_gap_eV": 4.71, "band_gap_with_spin_orbit_eV": 4.71}, "ground_state": {"method": "r²SCAN+rVV10", "program": "dft", "energy_above_hull_meV_per_atom": 223, "band_gap_eV": 3.81, "magnetic_order": "none"}, "notes_on_the_results": {"notes": ["Spin–orbit coupling doesn't change the gap in r²SCAN on this structure, and so is taken not to change HSE06's.", "The remaining notes are on the crystal's structure and ground state.", "Its volume ends 7% smaller than in the measured structure from which it began. The calculation leaves out thermal and zero-point expansion."]}, "run_times": {"this_property": ["HSE06 single point with band energies (68 atoms, 12 k-points, bands at 4 k-points): 19 s on 32 vCPUs (AMD EPYC).", "r²SCAN single point, 2 runs (68 atoms): 7 s (16 k-points) and 21 s (72 k-points) on 16 vCPUs (AMD EPYC).", "r²SCAN single point with band energies, 3 runs (68 atoms, 16 k-points): from 10 s (bands at 15 k-points) to 27 s (bands at 75 k-points) on 16 vCPUs (AMD EPYC), summing to 49 s.", "r²SCAN+SOC single point with band energies (68 atoms, 16 k-points, with a search for the band edges over many further k-points): 76 s on 16 vCPUs (Intel Xeon).", "Together these used 51 vCPU-minutes.", "Of these, the runs added for a study of the band edges with spin–orbit coupling (methods run: r²SCAN, r²SCAN+SOC) used 41 vCPU-minutes.", "A calculation may also rest on runs that weren't added for it."]}}